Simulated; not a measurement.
{"formula": "KCa2Fe4As4F2", "space_group": "I4/mmm", "property": "vacancy", "of": {"defect": "F vacancy", "charge": 0}, "method": {"name": "r²SCAN supercell, relaxed in a fixed cell", "program": "dft", "known_error": "In 25 pure metals the vacancy's energy was 0.3 eV from the measured one on average and up to 1.1 eV off; no alloy or metallic compound was checked, and of magnetic compounds only two oxides, whose O vacancies were 0.3 and 0.9 eV too high."}, "notes": ["It is in an antiferromagnetic supercell of 104 atoms that repeats every 11.2 Å.", "In the compound the chemical potential of F is at most its element's, and wherever it is lower, the vacancy costs less by as much.", "The remaining notes are on the crystal's structure and ground state.", "In square sheets of Fe in tetrahedra, r²SCAN gives moments that are too large, and often a gap. Real crystals with such sheets are mostly metals, with smaller moments or, as in FeSe and LiFeAs, no magnetic order.", "r²SCAN can give a metal moments that are too large, or that the real one lacks, and can choose the wrong order."], "caution": "Some of these results are doubtful; see the notes after them.", "values": {"formation_energy_with_its_atom_put_in_its_element_eV": 5.88, "the_same_with_no_atom_moved_eV": 6.54, "element_as": "F₂ molecules", "change_of_net_moment_muB": 0.0}, "structure": {"cell": {"a": 3.905, "c": 31.34}, "sites": [["K", "2a", 0, 0, 0], ["Ca", "4e", 0, 0, 0.2912], ["Fe", "8g", 0, 0.5, 0.1119], ["As", "4e", 0, 0, 0.1591], ["As", "4e", 0, 0, 0.4336], ["F", "4d", 0, 0.5, 0.25]], "relaxed_in": "r²SCAN", "starting_structure": "a calculated one from the Open Quantum Materials Database"}, "ground_state": {"method": "r²SCAN", "program": "dft", "energy_above_hull_meV_per_atom": 18, "magnetic_order": "antiferromagnetic"}, "notes_on_the_results": {"notes": ["Another defect let the crystal relax to a form that is 2 meV per atom lower, so the crystal may be unstable, though in a metal so small a gain may come from the sampling of k-points.", "Relaxing moves the nearest atoms: 4 Ca by 0.21 Å outwards; 4 F by 0.15 Å inwards on average.", "A learned potential (PET-OMat) gave DFT its first guess. It also pushed the atoms around this vacancy to look for other minima, and the lowest that it reached in that way led DFT to the same energy as another starting structure.", "The remaining notes are on the crystal's structure and ground state.", "In its magnetic order, a distortion strains the crystal by up to 1.5%, which is averaged out in the structure that is given."]}, "run_times": {"this_property": ["The learned potential PET-OMat, relaxations of a supercell with a vacancy (103 atoms, 1 defect position): 62 s on 16 vCPUs (AMD EPYC).", "r²SCAN relaxation in a fixed cell, 3 runs (15 k-points, spin-polarised): from 6.9 min (104 atoms, 4 steps) to 10 min (103 atoms, 6 steps) on 16 vCPUs (AMD EPYC), summing to 26 min.", "r²SCAN single point, 4 runs (spin-polarised): from 22 s (26 atoms, 60 k-points) to 11 min (103 atoms, 15 k-points) on 16 vCPUs (AMD EPYC), summing to 24 min.", "r²SCAN single point (103 atoms, 75 k-points, spin-polarised): 9.2 min on 32 vCPUs (AMD EPYC).", "Together these used 18 vCPU-hours.", "Its runs, timed or not, include those on the perfect crystal, but not any shared ones behind its element's energy."]}}